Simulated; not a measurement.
{"material": "amorphous Ge₁O₁.₄₅N₀.₃₆ on GaN", "family": "amorphous insulators on GaN and silicon carbide", "design": {"channel": "GaN", "host": "Ge", "guest": null, "share": 0.5, "nitrogen": 0.2}, "what": "band alignment of amorphous Ge₁O₁.₄₅N₀.₃₆ on GaN(0001)", "method": "The line-up is the mean of 10 stacks in r²SCAN, and the insulator's edges are the median of 6 vibrating cells in dielectric-dependent PBE0. All were quenched with the learned potential PET-MAD. The channel's edges are HSE06's, with spin–orbit coupling. The code is our DFT code, but for the channel's lattice and spin–orbit shift and the permittivity, which are VASP's. The interfaces are abrupt, with no interlayer. A stack has a gap if r²SCAN gives it over 0.3 eV at its one k-point. The others are averaged in, and the barriers are unsound if they are the majority. The optical permittivity is from r²SCAN in VASP.", "check_against_measurements": {"summary": "Barriers for holes were compared with 18 photoemission values from three groups, mostly of simple oxides on GaN. A change of insulator within one group's values was 0.63 eV off, against 1.03 eV for predicting no change, but among the metal oxides alone it was hardly better than predicting no change. Barriers for electrons failed the same check (1.6 eV off, no better than no change), and oxynitrides, the interface's own dipole and the other properties are unchecked.", "properties": {"barrier for holes": {"bar": "missed, with an error in a change of 0.63 eV, where 0.5 was allowed and predicting no change gives 1.03", "least_change_taken_as_resolved": "0.65 eV"}}, "failed": {"barrier for electrons": "an error in a change of 1.63 eV, against a bar of 0.50 and 1.60 for predicting no change"}}, "known_limit": "Against 12 measured cases on GaN and SiC, ten of this method's conduction edges were within about 0.8 eV, as often high as low. MgO's was about 3 eV too low, and that of an oxide of Al and Ti 1.5 eV too high. So a change in the barrier for electrons between insulators was no better than predicting none.", "caveats": ["By our own rule, a cell is partly crystallised if its cations' strongest Bragg peak is over half a perfect crystal's. Glassy ones have 0.15 to 0.4 of it, and some lie between.", "The hybrid's gaps of these glasses can miss those of real films by about 2 eV either way. Silica's is 9.9 eV against a measured 8.9 (Afanas'ev and Stesmans, 2000), and MgO's barriers on GaN are 2.3 eV for holes and 0.1 for electrons, against a measured 1.2 and 2.8 (Supardan and colleagues, 2019)."], "percent_of_stacks_with_a_gap": 40.0, "channel_gap_ev": 3.154, "values": {"electron_barrier_ev": null, "hole_barrier_ev": null, "insulator_gap_ev": 4.926, "density_g_cm3": 3.905, "optical_permittivity": 3.06}, "standard_errors_of_sampling": {"electron_barrier_ev": 0.113, "hole_barrier_ev": 0.124, "insulator_gap_ev": 0.057, "density_g_cm3": 0.038, "optical_permittivity": 0.021}, "partly_crystallised_but_counted_with_the_rest": {"stacks": "0 of 10", "cells_of_the_glass": "0 of 6"}, "definitions": "The barrier for holes is the channel's valence edge less the insulator's, and that for electrons is the insulator's conduction edge less the channel's. By our own rule, the glass's valence edge passes over one filled level for every 20 anions, which in oxides usually puts it 0.2 to 0.7 eV under the highest, and with nitrogen can put it further. Its conduction edge passes over up to as many empty levels that are spread over fewer than ten atoms.", "notes_on_the_results": {"why_null": "Most of this design's stacks have no gap, so charge can cross their interfaces and pin the line-up. The mean barriers are left null, as are those of each stack with no gap."}, "run_times": ["r²SCAN and HSE06 on the channel's crystal in our DFT code (4 atoms): 11 s on 16 vCPUs (Intel Xeon).", "melt, quench and vibrations of the glass with PET-MAD, 6 runs (118 atoms): 2,355 to 3,164 s each on 4 vCPUs (AMD EPYC, Intel Xeon).", "r²SCAN relaxation of the glass in our DFT code, 6 runs (118 atoms): 177 to 550 s each on 16 vCPUs (AMD EPYC, Intel Xeon).", "levels of the glass in our DFT code, once with HSE06 and twice with dielectric-dependent PBE0, 6 runs (118 atoms): 454 to 1,623 s each on 16 vCPUs (AMD EPYC, Intel Xeon).", "melt and quench of the insulator on the channel with PET-MAD, 10 runs (300 atoms): 573 to 1,973 s each on 16 vCPUs (AMD EPYC, Intel Xeon).", "r²SCAN relaxation of the stack in our DFT code, 10 runs (390 atoms): 451 to 2,076 s each on 16 vCPUs (AMD EPYC, Intel Xeon)."]}